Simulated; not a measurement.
{"formula": "Mg2ZnO3", "space_group": "P-3m1", "property": "phonon spectrum", "method": {"name": "harmonic phonons by finite displacements in r²SCAN", "program": "The DFT code for the forces and phonopy 4.13 for the interpolation, with our own scripts for the force constants and sums", "known_error": "In our tests of r²SCAN on insulators without moments, the highest optical frequency at Γ, without any longitudinal shift, was typically 1.3% from the measured one (91 crystals) and the entropy at 298 K 1.2% (62), with nine in ten within about 6 and 4%, but one soft polar mode was 30% too low."}, "notes": ["The force constants are from frozen waves at 8 distinct wavevectors, on a superlattice that is at least 11 Å across.", "The LO–TO splitting is from Born charges and ε∞ found by perturbation theory with r²SCAN.", "The optical frequencies at Γ are without the shift of the longitudinal modes.", "The sums over the modes are given whether or not the crystal survives to each temperature, and leave out anharmonicity and thermal expansion.", "An instability between the calculated wavevectors could be missed, as could a weak one to a uniform strain.", "The Debye temperature is that of a Debye spectrum with the same mean frequency, and can lie far from the usual one, which rests on the sound waves.", "The dispersion's lines are in the reciprocal axes of the conventional cell, and run from Γ up to the wave that doubles the primitive cell. A point with * is interpolated, which is least sure for the lowest branches, and can make a real mode imaginary. At ζ = 0 the longitudinal modes have their shift for that direction.", "The remaining notes are on the crystal's structure and ground state.", "The gap in r²SCAN is typically 20 to 30% too narrow, by our tests."], "caution": "The crystal's structure or ground state is in some doubt; see the notes after the results.", "values": {"has_imaginary_modes": false, "highest_frequency_cm-1": 689, "optical_frequencies_at_gamma_cm-1": [142, 142, 199, 199, 293, 327, 327, 346, 346, 376, 384, 384, 411, 595, 635], "highest_longitudinal_frequency_at_gamma_cm-1": 689, "frequencies_at_zone_boundary_cm-1": {"A": [87, 87, 98, 98, 167, 208, 208, 219, 325, 325, 347, 347, 384, 384, 447, 565, 640, 688], "M": [137, 163, 214, 261, 283, 297, 334, 356, 364, 374, 386, 428, 430, 430, 482, 527, 559, 561], "L": [137, 161, 224, 270, 275, 307, 317, 326, 332, 396, 414, 421, 427, 451, 491, 523, 543, 567]}, "dispersion_cm-1": {"(ζ, 0, 0)": {"ζ = 0": [0, 0, 0, 142, 157, 199, 199, 293, 327, 345, 346, 346, 376, 384, 411, 595, 635, 666], "ζ = 1/8*": [70, 75, 122, 155, 194, 215, 237, 293, 328, 356, 361, 374, 389, 392, 405, 582, 607, 661], "ζ = 1/4": [115, 130, 179, 198, 250, 256, 294, 335, 344, 368, 368, 384, 405, 415, 439, 552, 560, 641], "ζ = 3/8*": [132, 160, 206, 242, 275, 277, 345, 345, 354, 370, 400, 411, 423, 435, 447, 531, 544, 604], "ζ = 1/2": [137, 163, 214, 261, 283, 297, 334, 356, 364, 374, 386, 428, 430, 430, 482, 527, 559, 561]}, "(ζ, ζ, 0)": {"ζ = 0": [0, 0, 0, 142, 157, 199, 199, 293, 327, 345, 346, 346, 376, 384, 411, 595, 635, 666], "ζ = 1/6*": [127, 147, 183, 230, 257, 277, 316, 338, 362, 365, 380, 391, 404, 432, 441, 544, 546, 627], "ζ = 1/4": [157, 166, 198, 280, 306, 329, 342, 346, 381, 400, 405, 415, 438, 441, 461, 516, 527, 570], "ζ = 1/3*": [161, 189, 189, 308, 308, 352, 360, 360, 385, 393, 393, 422, 474, 474, 494, 508, 508, 513], "ζ = 1/2": [137, 163, 214, 261, 283, 297, 334, 356, 364, 374, 386, 428, 430, 430, 482, 527, 559, 561]}, "(0, 0, ζ)": {"ζ = 0": [0, 0, 0, 142, 142, 199, 199, 313, 327, 327, 346, 346, 384, 384, 411, 576, 635, 689], "ζ = 1/8*": [24, 24, 49, 138, 138, 201, 201, 301, 326, 326, 346, 346, 384, 384, 418, 575, 636, 689], "ζ = 1/4*": [48, 48, 97, 127, 127, 204, 204, 275, 326, 326, 346, 346, 384, 384, 431, 571, 638, 689], "ζ = 3/8*": [70, 70, 112, 112, 141, 207, 207, 242, 325, 325, 347, 347, 384, 384, 442, 566, 639, 688], "ζ = 1/2": [87, 87, 98, 98, 167, 208, 208, 219, 325, 325, 347, 347, 384, 384, 447, 565, 640, 688]}}, "density_of_states": {"bin_width_cm-1": 40, "percent_of_modes": [0, 0, 2, 7, 6, 5, 7, 7, 13, 15, 13, 6, 3, 7, 4, 2, 1, 0]}, "mean_frequency_cm-1": 357, "mean_frequency_by_element_cm-1": {"Mg": 345, "Zn": 179, "O": 425}, "debye_temperature_of_the_mean_frequency_K": 685, "widest_gap_cm-1": 0, "zero_point_energy_meV_per_atom": 66.4, "vibrational_free_energy_meV_per_atom": {"50 K": 66, "100 K": 66, "200 K": 59, "298 K": 46, "600 K": -32, "1000 K": -191}, "vibrational_entropy_J_per_K_mol_atoms": {"50 K": 0.4, "100 K": 2.6, "200 K": 9.8, "298 K": 16.6, "600 K": 31.8, "1000 K": 44.0}, "isochoric_heat_capacity_J_per_K_mol_atoms": {"50 K": 1.3, "100 K": 5.9, "200 K": 14.9, "298 K": 19.3, "600 K": 23.3, "1000 K": 24.3}, "isochoric_specific_heat_at_298_K_J_per_g_K": 0.715, "mean_on_site_force_constant_N_per_m": {"Mg": 185, "Zn": 144, "O": 181}, "rms_displacement_along_one_axis_at_298_K_Å": {"Mg": 0.065, "Zn": 0.071, "O": 0.067}, "rms_displacement_along_one_axis_at_0_K_Å": {"Mg": 0.047, "Zn": 0.04, "O": 0.052}, "rms_displacement_by_axis_at_298_K_Å": {"Mg": {"c": 0.066, "perpendicular to c": 0.065}, "Zn": {"c": 0.069, "perpendicular to c": 0.072}, "O": {"c": 0.067, "perpendicular to c": 0.067}}}, "structure": {"cell": {"a": 2.991, "c": 7.307}, "sites": [["Mg", "2d", "1/3", "2/3", 0.3341], ["Zn", "1a", 0, 0, 0], ["O", "1b", 0, 0, 0.5], ["O", "2d", "1/3", "2/3", 0.8283]], "relaxed_in": "r²SCAN", "starting_structure": "a calculated one from the Materials Project"}, "ground_state": {"method": "r²SCAN", "program": "dft", "energy_above_hull_meV_per_atom": 34, "magnetic_order": "none"}, "notes_on_the_results": {"notes": ["The zone's boundary is listed only where a wave doubles the cell. The softest mode there has 85% of its kinetic energy on Zn, and moves the atoms mostly perpendicular to c. Zn moves furthest.", "The spectrum has no gap wider than 6 cm⁻¹.", "The remaining notes are on the crystal's structure and ground state.", "Learned potentials relaxed some other structures of this formula and put them higher, and DFT didn't calculate them, so one may still be lower."]}, "run_times": {"this_property": ["r²SCAN single point, 26 runs: from 7 s (6 atoms, 256 k-points) to 22 s (12 atoms, 128 k-points) on 4 vCPUs (AMD EPYC), summing to 6.9 min.", "r²SCAN single point, 22 runs (24 atoms, 64 k-points): 8 to 34 s each on 16 vCPUs (AMD EPYC), summing to 4.4 min.", "r²SCAN DFPT permittivity and Born charges with their ground state (6 atoms, 243 k-points, further k-points of its own for the field's response): 9 s on 4 vCPUs (AMD EPYC).", "phonopy, phonon spectrum and thermal properties from given force constants (6 atoms): 2 s on 4 vCPUs (AMD EPYC).", "phonopy, phonon density of states from given force constants (6 atoms): 2 s on 4 vCPUs (AMD EPYC).", "phonopy, phonon dispersion from given force constants (6 atoms): 1 s on 4 vCPUs (AMD EPYC).", "Together these used 98 vCPU-minutes."]}}